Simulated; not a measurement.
{"formula": "NbWMn4", "space_group": "F-43m", "property": "magnetocrystalline anisotropy and orbital moments", "method": {"name": "r²SCAN with spin–orbit coupling, in the projected form, by second variation, summed by tetrahedra, without the spins' canting", "program": "dft", "known_error": "On 20 ferromagnetic metals in our tests, given their measured structures and orders, it had the measured easy direction for 16 and the anisotropy constant within a factor of two for 10, but another order can reverse its sign. r²SCAN has no unique form for spins that can tilt. On 60 random magnets with small cells, in the DFT code but with smearing, older PAW data and coarser k-meshes, the spin–orbit part in its multicollinear form, which we trust less, differed from the projected form's by a median of 21%, and had the other sign for 6."}, "notes": ["With so heavy an element, second variation can be a third off a self-consistent result.", "The anisotropy is for 0 K, and includes the dipolar energy. We haven't tested the orbital moments against measurements.", "The remaining notes are on the crystal's structure and ground state.", "r²SCAN can give a metal moments that are too large, or that the real one lacks, and can choose the wrong order."], "caution": "The crystal's structure or ground state is in some doubt; see the notes after the results.", "values": {"anisotropy_constant_MJ_per_m3": 9.13, "anisotropy_energy_meV_per_magnetic_atom": 1.2, "easy_axis": "b", "hard_axis": "a", "direction_is_clear_of_the_k_point_error": true, "orbital_moments_μB": {"spins along b": {"Mn": 0.018}, "spins along c": {"Mn": 0.008}}}, "structure": {"cell": {"a": 6.963}, "sites": [["Nb", "4a", 0, 0, 0], ["W", "4c", 0.25, 0.25, 0.25], ["Mn", "16e", 0.6249, 0.6249, 0.6249]], "relaxed_in": "r²SCAN", "starting_structure": "a calculated one from the Alexandria database"}, "ground_state": {"method": "r²SCAN", "program": "dft", "energy_above_hull_meV_per_atom": 104, "magnetic_order": "antiferromagnetic"}, "notes_on_the_results": {"notes": ["In the calculated order, spins are opposed in 2/3 of the Mn–Mn pairs at 2.46 Å. The real crystal's pattern can be another.", "Spin–orbit coupling is added to the collinear state by second variation. In r²SCAN the spin moments within atomic spheres are Mn ±2.90 μB.", "The easiest direction is b. Spins along c cost 1.20 meV per magnetic atom more, and along a, the hardest, 1.73. The barrier between the first two is K = 9.13 MJ/m³, to within about 0.13 from the k-points and how they are summed. The order has less symmetry than the crystal, and this is for the domain whose spins are reversed by the shortest step along [011] and kept by that along [110].", "In meV per magnetic atom, the energy along c less that along b is made of +1.21 from spin–orbit coupling in second variation with smearing, +0.03 from removing the smearing and −0.04 from the dipolar fields between the atoms (without a sample's shape). Half the change in each element's spin–orbit energy is Nb +0.08, W +1.03, Mn +0.13. That splits what two elements cause together equally between them, and would add up to the first part if second order were exact.", "Orbital moments are means over a site's atoms, projected on orthogonalised (Löwdin) atomic orbitals, in second variation, and positive where parallel to the atom's spin.", "The dipolar part is summed over the spin density of the run without spin–orbit coupling. It leaves out each atom's field on itself, taking an atom to be all the points that lie nearest to it.", "In its projected form, r²SCAN sees the spin density only along the direction that is being tested, so a tilt of the spins away from that direction has no exchange field. Symmetry lets the spins cant when they lie along some of these directions. The projected form leaves out the energy of that canting, which can exceed the whole anisotropy, and reverse its sign.", "The finest k-mesh has 1,728 points. The directions' energies are summed on it by tetrahedra, which have no smearing but converge more slowly with the k-mesh. The density, the spin and orbital moments and the elements' shares have a Gaussian smearing of 0.1 eV. The PAW data and the cutoff, of 528 eV, are the defaults of the DFT code.", "The remaining notes are on the crystal's structure and ground state.", "Another structure of this formula, one built by analogy with a form of TaWFe₄, in space group P-3m1, lies 46 meV per atom below the crystal.", "In its magnetic order, a distortion strains the crystal by up to 0.6% and shifts atoms by up to 0.05 Å, which is averaged out in the structure that is given."]}, "run_times": {"this_property": ["r²SCAN single point (12 atoms, 216 k-points, spin-polarised): 36 s on 8 vCPUs (Intel Xeon).", "NumPy and SciPy, dipolar sum over the spin density: 5 s on 8 vCPUs (Intel Xeon).", "r²SCAN single point with force-theorem magnetic anisotropy, continued from the converged state (12 atoms, 216 k-points, 1,728-point k-mesh for the non-self-consistent bands, spin-polarised): 5.4 min on 8 vCPUs (Intel Xeon).", "Together these used 49 vCPU-minutes."]}}